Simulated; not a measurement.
{"formula": "BaSr2MgSi2O8", "space_group": "P-3m1", "property": "point defect", "of": {"defect": "Eu on Sr's site"}, "method": {"name": "HSE06 supercell at one k-point, with the atoms held where r²SCAN left them after a search in PBEsol, and corrected for its size", "program": "VASP 6.6.1, with our DFT code for the band gap and the permittivities, and pydefect 0.10.1 for the correction", "known_error": "Levels of a 4f shell weren't checked against measurement, but in r²SCAN Eu's lay 1.1 and 2.9 eV nearer the valence band, in two crystals, than an empirical model of spectra puts them."}, "notes": ["Charges from +3 to −1 were calculated, in a supercell of 84 atoms whose images lie 9.5 Å apart. There, at one mean-value k-point, away from Γ, VASP relaxed 17 defect structures with PBEsol, and then, with r²SCAN, the best at each charge that the defect held. A relaxation stops, often at its first step in the second functional, once it is predicted to gain under 4 meV more in the first or 8 meV in the second, and that gain is counted. One that runs out of steps may have up to 50 meV left. The size correction (after Kumagai and Oba) uses a static permittivity of 9.8 to 18.4 by axis.", "Where Eu has a partly filled d or f shell, its levels are less sure, since its structures and spins come from semilocal functionals, and a hybrid too can misplace such a shell. Spin–orbit coupling is left out, though it is strong in the f shell of Eu.", "Each charge's spin was set by Hund's rule. Only the nearest neighbours are listed, so longer bonds may be left out.", "The remaining notes are on the crystal's structure and ground state.", "The gap in r²SCAN is typically 20 to 30% too narrow, by our tests."], "caution": "Some of these results are doubtful; see the notes after them.", "structure": {"cell": {"a": 5.495, "c": 7.02}, "sites": [["Ba", "1a", 0, 0, 0], ["Sr", "2d", "1/3", "2/3", 0.3381], ["Mg", "1b", 0, 0, 0.5], ["Si", "2d", "1/3", "2/3", 0.7706], ["O", "2d", "1/3", "2/3", 0.9988], ["O", "6i", 0.1751, 0.8249, 0.6771]], "relaxed_in": "r²SCAN", "starting_structure": "a calculated one from the Materials Project"}, "values": {"host_band_gap_eV": 6.66, "stable_charges": [1, 0], "transition_levels": [{"charges": "+1/0", "above_valence_band_eV": 2.61, "below_conduction_band_eV": 4.05}]}, "ground_state": {"method": "r²SCAN", "program": "our DFT code", "energy_above_hull_meV_per_atom": 0, "magnetic_order": "none"}, "notes_on_the_results": {"notes": ["VASP then ran HSE06 on two of the defect's structures and on the perfect cell, with the atoms held. Those are the states that were stable in r²SCAN or might become so, with any other spin that lay lowest in PBEsol but that neither of the two could hold, and the hybrid hasn't tested any other charge. The valence-band top is the perfect cell's highest level, moved by r²SCAN's step from its k-point to the true top, and the gap of 6.7 eV is HSE06's by our DFT code.", "As the Fermi level rises through the gap, the defect's charge goes from +1 to 0. (+1/0) lies 2.61 eV above the valence-band top and 4.05 eV below the conduction-band bottom. No negative state was found to be stable in the gap.", "Counting from the valence-band top, the study from r²SCAN's energies, in the same gap, has (+1/0) at 2.67 eV.", "At a charge of +1, with six unpaired electrons and 99% of the atoms' spin on one Eu, it has 10 O at 2.27 to 2.77 Å, where Sr had 10 O at 2.38 to 2.82 Å. At a charge of 0, with seven unpaired electrons and 99% of the atoms' spin on one Eu, it has 10 O at 2.37 to 2.81 Å, where Sr had 10 O at 2.38 to 2.82 Å.", "HSE06 often makes so wide a gap too narrow, by a few tenths of an eV or, in the widest, by over 2 eV, so levels may lie further from one edge or both than is given, and one just inside the true gap may be missed."]}, "run_times": {"this_property": ["Our DFT code, r²SCAN single point (14 atoms, 72 k-points): 6 s on 4 vCPUs (AMD EPYC).", "Our DFT code, HSE06 single point (14 atoms, 36 k-points): 16 s on 16 vCPUs (AMD EPYC).", "Our DFT code, r²SCAN single point with band energies (14 atoms, 108 k-points, bands at 4 k-points): 10 s on 4 vCPUs (AMD EPYC).", "Our DFT code, r²SCAN DFPT Γ-point phonons, permittivity and Born charges with their ground state (14 atoms, 72 k-points, further k-points of its own for the field's response): 21 s on 16 vCPUs (AMD EPYC).", "pydefect, finite-size charge corrections, 19 runs: 2 to 4 s each on 4 vCPUs, summing to 50 s.", "Its runs, timed or not, include those on the perfect crystal, and the semilocal search for the defect's structures."]}}